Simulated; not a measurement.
{"pair": "Cl–Lu", "atomic_numbers": [17, 71], "series": ["Short-range repulsion between Cl and another atom", "Short-range repulsion between Lu and another atom"], "about": "The energy of two neutral atoms as they're pushed together, over that of the separate atoms in the same method. It sets how an ion scatters and slows in plasma etching, sputtering and implantation. Each value is that of the lowest electronic state found with the nuclei at rest. A real collision can be too fast to stay in that state, and can eject electrons, and in a solid the neighbours change the last few eV.", "method": "All-electron calculations in PySCF, spin-unrestricted, with scalar relativity (spin-free X2C), Gaussian nuclei, density fitting and no spin–orbit coupling. The basis is Dyall's uncontracted all-electron triple-zeta one, to which we added even-tempered diffuse functions, and d and f functions in its gaps. It has no counterpoise correction. Of the functionals, r²SCAN is the main one, and only ωB97M-V has a term for dispersion.", "search": "At each distance r²SCAN searched the spins and the numbers of filled σ, π, δ and φ orbitals, in the like double-zeta basis, with real orbitals and the symmetry C2v. It moved one electron at a time, tried the neighbouring distances' configurations and orbitals, and tried opposite spins on the two atoms. The other methods ranked up to twelve of its configurations within 2 eV of its lowest, in that basis. Its own lowest few and each of theirs were then run in the triple-zeta basis, where each method gives its lowest. They all start from r²SCAN's orbitals, so they can miss a state that it puts higher or lacks, as where Hartree–Fock would part the two spins further, or slide into another of the same symmetry. No solution's stability was tested, so one may be a saddle point, and too high. For each free atom, up to eight within 2 eV were run in every method. A d-block atom was also run from every high-spin filling of its s and d orbitals, and of their hybrids. Under about 100 eV, Hartree–Fock then made a like search of its own for the pair, and gives the lower of its two results. MP2 and CCSD(T) weren't run on that search's states.", "correlated_methods": "CCSD(T) is unrestricted MP2 in the triple-zeta basis, plus the difference between CCSD(T) and MP2 in the double-zeta one, without its highest empty orbitals. For the pair it's the lowest over the configurations that are lowest in r²SCAN, ωB97M-V or MP2. A run with an amplitude over 0.6 has broken down, and isn't counted, for the pair or for an atom. CCSD(T) also needs the same Hartree–Fock determinant in both bases. So under 100 eV it isn't given where a jump in the difference between their MP2 correlation energies suggests otherwise, as at about 0.2% of points. MP2 and CCSD(T) correlate the outer 32 of the 88 electrons, and are given only at distances where a gap still lies between those and the rest. In MP2 tests of four heavy pairs that freeze shallow shells, that raised the repulsion by up to 4% at 20 to 110 eV, and by up to 16% at a few eV.", "formulas": "ZBL, Kr–C and Molière aren't calculations of this pair. They're the general screened Coulomb formulas that simulators of sputtering and implantation use, with the last two on Firsov's screening length, as in SDTrimSP's manual (Mutzke et al., report IPP 2019-02).", "numerical_checks": "A sample of 89 pairs was searched again, about twice as widely. Atoms with open d shells are the hardest to search, and there is one such atom in 39 of those pairs, and two in 14. Of the sample's 1845 distances, the second search was over 0.05 eV lower at 5 (at worst by 0.08 eV, for Mg–La at 2.2 Å, or 4% of its energy of 2.11 eV), and the first at 4 (at worst by 0.12 eV, for Br–Zr at 2 Å, or 7.1% of its energy of -1.67 eV). At 24 test geometries of 12 pairs, a much finer grid, exact integrals on the same density, and dropping fewer nearly dependent functions each moved r²SCAN's repulsion by at most 0.004 eV, and at most 0.7%.", "lab_check": "This sort of pair hasn't been checked against measurements, which we have only for pairs of noble gases. Pairs of noble gases missed our check against 26 curves of 14 pairs, which were fitted to the scattering of fast beams between 1954 and 1974, and mostly come from one review (Leonas, Sov. Phys. Usp. 15, 266 (1973)). At the middles of those curves, from 0.4 to 78 eV, r²SCAN's closest approach is off by a mean 5.4% (the mark was 5%, the signed mean is +3.7% and the worst 13%), CCSD(T)'s by 5.4% and the ZBL formula's by 9.7%. In its changes between pairs, of a mean 0.61 Å, r²SCAN is off by 21% (the mark was a third), with the right sign in 219 of the 222 over 0.1 Å.", "doubts": ["Some of these results are doubtful; see the notes after them."], "free_atoms_in_r²SCAN": {"Cl": {"spin": 1, "highest_filled_level_eV": -8.44}, "Lu": {"spin": 1, "highest_filled_level_eV": -2.62}}, "energies_eV": [{"distance_Å": 0.3, "r²SCAN": 7074.2, "LDA": 7060.6, "PBE0": 7071.7, "ωB97M-V": 7075.5, "Hartree–Fock": 7075.6, "ZBL": 7737.2, "Kr–C": 7291.3, "Molière": 7688.3}, {"distance_Å": 0.35, "r²SCAN": 4720.4, "LDA": 4708.5, "PBE0": 4718.6, "ωB97M-V": 4722.3, "Hartree–Fock": 4723.6, "ZBL": 5207.3, "Kr–C": 4898.9, "Molière": 5397.0}, {"distance_Å": 0.4, "r²SCAN": 3268.8, "LDA": 3258.5, "PBE0": 3267.3, "ωB97M-V": 3270.7, "Hartree–Fock": 3271.6, "ZBL": 3625.9, "Kr–C": 3397.6, "Molière": 3908.3}, {"distance_Å": 0.45, "r²SCAN": 2308.9, "LDA": 2300.2, "PBE0": 2307.7, "ωB97M-V": 2310.8, "Hartree–Fock": 2310.9, "MP2": 2311.3, "CCSD(T)": 2311.6, "ZBL": 2594.6, "Kr–C": 2417.5, "Molière": 2893.8}, {"distance_Å": 0.5, "r²SCAN": 1650.5, "LDA": 1643.0, "PBE0": 1649.6, "ωB97M-V": 1652.0, "Hartree–Fock": 1652.6, "MP2": 1650.4, "CCSD(T)": 1651.6, "ZBL": 1898.3, "Kr–C": 1757.0, "Molière": 2178.0}, {"distance_Å": 0.6, "r²SCAN": 893.9, "LDA": 888.3, "PBE0": 893.7, "ωB97M-V": 895.4, "Hartree–Fock": 896.7, "MP2": 892.4, "CCSD(T)": 894.3, "ZBL": 1070.6, "Kr–C": 976.7, "Molière": 1277.2}, {"distance_Å": 0.7, "r²SCAN": 524.6, "LDA": 520.0, "PBE0": 524.9, "ωB97M-V": 526.2, "Hartree–Fock": 529.1, "MP2": 523.0, "CCSD(T)": 525.4, "ZBL": 636.2, "Kr–C": 572.3, "Molière": 773.1}, {"distance_Å": 0.8, "r²SCAN": 323.0, "LDA": 318.9, "PBE0": 323.5, "ωB97M-V": 324.6, "Hartree–Fock": 328.8, "MP2": 321.3, "CCSD(T)": 324.1, "ZBL": 393.1, "Kr–C": 348.6, "Molière": 478.4}, {"distance_Å": 0.9, "r²SCAN": 201.1, "LDA": 197.8, "PBE0": 201.9, "ωB97M-V": 203.1, "Hartree–Fock": 207.5, "MP2": 199.7, "CCSD(T)": 202.6, "ZBL": 250.3, "Kr–C": 218.6, "Molière": 300.8}, {"distance_Å": 1.0, "r²SCAN": 126.5, "LDA": 123.7, "PBE0": 127.5, "ωB97M-V": 128.3, "Hartree–Fock": 132.4, "MP2": 125.2, "CCSD(T)": 127.8, "ZBL": 163.5, "Kr–C": 140.1, "Molière": 191.6}, {"distance_Å": 1.1, "r²SCAN": 81.7, "LDA": 79.22, "PBE0": 82.52, "ωB97M-V": 83.27, "Hartree–Fock": 87.22, "MP2": 80.71, "CCSD(T)": 82.92, "ZBL": 109.0, "Kr–C": 91.22, "Molière": 123.2}, {"distance_Å": 1.2, "r²SCAN": 53.62, "LDA": 51.54, "PBE0": 54.45, "ωB97M-V": 55.12, "Hartree–Fock": 59.01, "MP2": 52.68, "CCSD(T)": 54.84, "ZBL": 74.15, "Kr–C": 60.17, "Molière": 79.95}, {"distance_Å": 1.3, "r²SCAN": 34.64, "LDA": 32.44, "PBE0": 35.18, "ωB97M-V": 35.64, "Hartree–Fock": 39.86, "MP2": 33.49, "CCSD(T)": 35.44, "ZBL": 51.3, "Kr–C": 40.08, "Molière": 52.22}, {"distance_Å": 1.4, "r²SCAN": 21.53, "LDA": 19.59, "PBE0": 21.97, "ωB97M-V": 22.37, "Hartree–Fock": 26.05, "MP2": 20.67, "CCSD(T)": 22.27, "ZBL": 36.05, "Kr–C": 26.91, "Molière": 34.32}, {"distance_Å": 1.5, "r²SCAN": 12.57, "LDA": 10.85, "PBE0": 12.9, "ωB97M-V": 13.23, "Hartree–Fock": 16.41, "MP2": 11.92, "CCSD(T)": 13.2, "ZBL": 25.71, "Kr–C": 18.18, "Molière": 22.67}, {"distance_Å": 1.6, "r²SCAN": 6.351, "LDA": 4.822, "PBE0": 6.595, "ωB97M-V": 6.845, "Hartree–Fock": 9.56, "MP2": 5.823, "CCSD(T)": 6.832, "ZBL": 18.58, "Kr–C": 12.35, "Molière": 15.04}, {"distance_Å": 1.8, "r²SCAN": -0.925, "LDA": -2.136, "PBE0": -0.815, "ωB97M-V": -0.721, "Hartree–Fock": 1.261, "MP2": -1.341, "CCSD(T)": -0.74, "ZBL": 10.05, "Kr–C": 5.774, "Molière": 6.694}, {"distance_Å": 2.0, "r²SCAN": -4.188, "LDA": -5.16, "PBE0": -4.154, "ωB97M-V": -4.18, "Hartree–Fock": -2.682, "MP2": -4.544, "CCSD(T)": -4.192, "ZBL": 5.651, "Kr–C": 2.736, "Molière": 3.017}], "closest_approach": {"about": "The turning point of a head-on collision with that energy in the centre-of-mass frame, by interpolating each method's energies.", "values": [{"energy_eV": 1, "distance_Å": {"r²SCAN": 1.73, "LDA": 1.69, "PBE0": 1.734, "ωB97M-V": 1.739, "Hartree–Fock": 1.809, "MP2": 1.716, "CCSD(T)": 1.738, "ZBL": 2.668, "Kr–C": 2.274, "Molière": 2.281}, "formulas'_errors_in_%_of_r²SCAN's_distance": {"ZBL": 54.2, "Kr–C": 31.5, "Molière": 31.9}, "of_the_methods_but_Hartree–Fock": {"spread_in_%_of_r²SCAN's_distance": 2.8, "against_ZBL": "all stop the atoms closer together"}}, {"energy_eV": 3, "distance_Å": {"r²SCAN": 1.673, "LDA": 1.639, "PBE0": 1.678, "ωB97M-V": 1.683, "Hartree–Fock": 1.744, "MP2": 1.662, "CCSD(T)": 1.682, "ZBL": 2.234, "Kr–C": 1.975, "Molière": 2.001}, "formulas'_errors_in_%_of_r²SCAN's_distance": {"ZBL": 33.5, "Kr–C": 18.0, "Molière": 19.6}, "of_the_methods_but_Hartree–Fock": {"spread_in_%_of_r²SCAN's_distance": 2.6, "against_ZBL": "all stop the atoms closer together"}}, {"energy_eV": 10, "distance_Å": {"r²SCAN": 1.537, "LDA": 1.512, "PBE0": 1.542, "ωB97M-V": 1.546, "Hartree–Fock": 1.593, "MP2": 1.528, "CCSD(T)": 1.546, "ZBL": 1.802, "Kr–C": 1.655, "Molière": 1.7}, "formulas'_errors_in_%_of_r²SCAN's_distance": {"ZBL": 17.2, "Kr–C": 7.7, "Molière": 10.6}, "of_the_methods_but_Hartree–Fock": {"spread_in_%_of_r²SCAN's_distance": 2.2, "against_ZBL": "all stop the atoms closer together"}}, {"energy_eV": 30, "distance_Å": {"r²SCAN": 1.331, "LDA": 1.316, "PBE0": 1.335, "ωB97M-V": 1.338, "Hartree–Fock": 1.368, "MP2": 1.324, "CCSD(T)": 1.337, "ZBL": 1.454, "Kr–C": 1.373, "Molière": 1.432}, "formulas'_errors_in_%_of_r²SCAN's_distance": {"ZBL": 9.2, "Kr–C": 3.1, "Molière": 7.6}, "of_the_methods_but_Hartree–Fock": {"spread_in_%_of_r²SCAN's_distance": 1.6, "against_ZBL": "all stop the atoms closer together"}}, {"energy_eV": 100, "distance_Å": {"r²SCAN": 1.053, "LDA": 1.047, "PBE0": 1.055, "ωB97M-V": 1.057, "Hartree–Fock": 1.066, "MP2": 1.051, "CCSD(T)": 1.056, "ZBL": 1.122, "Kr–C": 1.078, "Molière": 1.148}, "formulas'_errors_in_%_of_r²SCAN's_distance": {"ZBL": 6.5, "Kr–C": 2.4, "Molière": 9.0}, "of_the_methods_but_Hartree–Fock": {"spread_in_%_of_r²SCAN's_distance": 0.9, "against_ZBL": "all stop the atoms closer together"}}, {"energy_eV": 300, "distance_Å": {"r²SCAN": 0.815, "LDA": 0.813, "PBE0": 0.816, "ωB97M-V": 0.817, "Hartree–Fock": 0.82, "MP2": 0.814, "CCSD(T)": 0.816, "ZBL": 0.859, "Kr–C": 0.832, "Molière": 0.901}, "formulas'_errors_in_%_of_r²SCAN's_distance": {"ZBL": 5.4, "Kr–C": 2.0, "Molière": 10.4}, "of_the_methods_but_Hartree–Fock": {"spread_in_%_of_r²SCAN's_distance": 0.5, "against_ZBL": "all stop the atoms closer together"}}, {"energy_eV": 1000, "distance_Å": {"r²SCAN": 0.581, "LDA": 0.58, "PBE0": 0.581, "ωB97M-V": 0.581, "Hartree–Fock": 0.581, "MP2": 0.58, "CCSD(T)": 0.581, "ZBL": 0.613, "Kr–C": 0.596, "Molière": 0.648}, "formulas'_errors_in_%_of_r²SCAN's_distance": {"ZBL": 5.5, "Kr–C": 2.6, "Molière": 11.6}, "of_the_methods_but_Hartree–Fock": {"spread_in_%_of_r²SCAN's_distance": 0.2, "against_ZBL": "all stop the atoms closer together"}}, {"energy_eV": 3000, "distance_Å": {"r²SCAN": 0.4121, "LDA": 0.4117, "PBE0": 0.4121, "ωB97M-V": 0.4122, "Hartree–Fock": 0.4122, "ZBL": 0.4279, "Kr–C": 0.4179, "Molière": 0.4438}, "formulas'_errors_in_%_of_r²SCAN's_distance": {"ZBL": 3.8, "Kr–C": 1.4, "Molière": 7.7}, "of_the_methods_but_Hartree–Fock": {"spread_in_%_of_r²SCAN's_distance": 0.1, "against_ZBL": "all stop the atoms closer together"}}]}, "momentum_transfer_cross_section": {"about": "The classical scattering integral of 1 − cos θ over the impact area, at that energy in the centre-of-mass frame, by our own quadrature. A calculated curve counts only where it's positive, so the pair's attraction is left out. The nuclear stopping is the energy that the moving atom loses to one at rest, integrated over the impact area, and so is that area times half its loss in a head-on collision. It's for the elements' mean masses, and leaves out electronic stopping.", "values": [{"energy_eV": 100, "area_Å²": {"r²SCAN": 4.12, "LDA": 4.06, "PBE0": 4.14, "ωB97M-V": 4.15, "Hartree–Fock": 4.27, "MP2": 4.09, "CCSD(T)": 4.15, "ZBL": 4.63, "Kr–C": 4.24, "Molière": 4.74}, "formulas'_errors_in_%_of_r²SCAN's_area": {"ZBL": 12.4, "Kr–C": 3.1, "Molière": 15.2}, "nuclear_stopping": {"Cl on Lu": {"energy_in_the_laboratory_eV": 120, "eV_Å²": {"r²SCAN": 139.0, "ZBL": 156.0}}, "Lu on Cl": {"energy_in_the_laboratory_eV": 594, "eV_Å²": {"r²SCAN": 684.0, "ZBL": 769.0}}}}, {"energy_eV": 300, "area_Å²": {"r²SCAN": 2.52, "LDA": 2.5, "PBE0": 2.52, "ωB97M-V": 2.53, "Hartree–Fock": 2.55, "MP2": 2.51, "CCSD(T)": 2.52, "ZBL": 2.78, "Kr–C": 2.6, "Molière": 3.02}, "formulas'_errors_in_%_of_r²SCAN's_area": {"ZBL": 10.6, "Kr–C": 3.5, "Molière": 19.9}, "nuclear_stopping": {"Cl on Lu": {"energy_in_the_laboratory_eV": 361, "eV_Å²": {"r²SCAN": 254.0, "ZBL": 281.0}}, "Lu on Cl": {"energy_in_the_laboratory_eV": 1781, "eV_Å²": {"r²SCAN": 1260.0, "ZBL": 1390.0}}}}, {"energy_eV": 1000, "area_Å²": {"r²SCAN": 1.33, "LDA": 1.32, "PBE0": 1.33, "ωB97M-V": 1.33, "Hartree–Fock": 1.33, "MP2": 1.32, "CCSD(T)": 1.33, "ZBL": 1.47, "Kr–C": 1.39, "Molière": 1.65}, "formulas'_errors_in_%_of_r²SCAN's_area": {"ZBL": 10.9, "Kr–C": 4.7, "Molière": 24.3}, "nuclear_stopping": {"Cl on Lu": {"energy_in_the_laboratory_eV": 1203, "eV_Å²": {"r²SCAN": 447.0, "ZBL": 496.0}}, "Lu on Cl": {"energy_in_the_laboratory_eV": 5936, "eV_Å²": {"r²SCAN": 2210.0, "ZBL": 2450.0}}}}, {"energy_eV": 3000, "area_Å²": {"r²SCAN": 0.688, "LDA": 0.686, "PBE0": 0.687, "ωB97M-V": 0.688, "Hartree–Fock": 0.688, "ZBL": 0.751, "Kr–C": 0.714, "Molière": 0.83}, "formulas'_errors_in_%_of_r²SCAN's_area": {"ZBL": 9.1, "Kr–C": 3.8, "Molière": 20.7}, "nuclear_stopping": {"Cl on Lu": {"energy_in_the_laboratory_eV": 3608, "eV_Å²": {"r²SCAN": 695.0, "ZBL": 759.0}}, "Lu on Cl": {"energy_in_the_laboratory_eV": 17807, "eV_Å²": {"r²SCAN": 3430.0, "ZBL": 3740.0}}}}]}, "electronic_states": {"about": "In r²SCAN. The screening is the energy as a share of the bare nuclei's repulsion. The spin is the excess of electrons with one spin over those with the other, or 2S. Where S² is well over S(S + 1), the determinant mixes several spin states, and its spin needn't be the true ground state's. Other methods' spins are given where their lowest configuration's differs. A dipole is positive if the second atom's end is. The next configuration's energy is over the lowest's, and is given only where one that was run lies within 1 eV. It has to differ in its numbers of σ, π, δ or φ electrons, or of doubly filled orbitals.", "values": [{"distance_Å": 0.3, "screening": 0.122, "electrons": "32 σ, 36 π, 16 δ, 4 φ", "spin": 0, "S²": 0.0, "highest_filled_level_eV": -5.06, "dipole_D": 3.79, "starts_tried": 6}, {"distance_Å": 0.35, "screening": 0.0951, "electrons": "32 σ, 36 π, 16 δ, 4 φ", "spin": 0, "S²": 0.0, "highest_filled_level_eV": -4.86, "dipole_D": 0.4, "starts_tried": 8}, {"distance_Å": 0.4, "screening": 0.0752, "electrons": "32 σ, 36 π, 16 δ, 4 φ", "spin": 0, "S²": 0.0, "highest_filled_level_eV": -4.05, "dipole_D": -1.39, "starts_tried": 8}, {"distance_Å": 0.45, "screening": 0.0598, "electrons": "32 σ, 36 π, 16 δ, 4 φ", "spin": 2, "S²": 2.0, "highest_filled_level_eV": -3.45, "dipole_D": -2.37, "spin_in_other_methods": {"LDA": 0}, "starts_tried": 9}, {"distance_Å": 0.5, "screening": 0.0475, "electrons": "32 σ, 36 π, 16 δ, 4 φ", "spin": 0, "S²": 0.0, "highest_filled_level_eV": -3.81, "dipole_D": 1.26, "starts_tried": 8}, {"distance_Å": 0.6, "screening": 0.0309, "electrons": "32 σ, 36 π, 16 δ, 4 φ", "spin": 0, "S²": 0.0, "highest_filled_level_eV": -4.74, "dipole_D": 1.74, "starts_tried": 9}, {"distance_Å": 0.7, "screening": 0.0211, "electrons": "32 σ, 36 π, 16 δ, 4 φ", "spin": 0, "S²": 0.0, "highest_filled_level_eV": -3.62, "dipole_D": 1.9, "starts_tried": 14}, {"distance_Å": 0.8, "screening": 0.0149, "electrons": "32 σ, 36 π, 16 δ, 4 φ", "spin": 0, "S²": 0.0, "highest_filled_level_eV": -2.79, "dipole_D": 1.95, "next_configuration_eV": 0.28, "starts_tried": 17}, {"distance_Å": 0.9, "screening": 0.0104, "electrons": "33 σ, 36 π, 15 δ, 4 φ", "spin": 2, "S²": 2.0, "highest_filled_level_eV": -3.35, "dipole_D": 0.55, "next_configuration_eV": 0.66, "starts_tried": 17}, {"distance_Å": 1.0, "screening": 0.00728, "electrons": "34 σ, 36 π, 14 δ, 4 φ", "spin": 0, "S²": 1.01, "highest_filled_level_eV": -4.0, "dipole_D": 0.19, "spin_in_other_methods": {"LDA": 2, "PBE0": 2, "ωB97M-V": 2, "Hartree–Fock": 4, "CCSD(T)": 2}, "next_configuration_eV": 0.48, "starts_tried": 20}, {"distance_Å": 1.1, "screening": 0.00517, "electrons": "34 σ, 36 π, 14 δ, 4 φ", "spin": 2, "S²": 2.43, "highest_filled_level_eV": -3.71, "dipole_D": -1.18, "spin_in_other_methods": {"Hartree–Fock": 4}, "next_configuration_eV": 0.07, "starts_tried": 26}, {"distance_Å": 1.2, "screening": 0.0037, "electrons": "35 σ, 36 π, 13 δ, 4 φ", "spin": 2, "S²": 2.01, "highest_filled_level_eV": -3.79, "dipole_D": -1.0, "spin_in_other_methods": {"Hartree–Fock": 4}, "next_configuration_eV": 0.25, "starts_tried": 19}, {"distance_Å": 1.3, "screening": 0.00259, "electrons": "36 σ, 36 π, 12 δ, 4 φ", "spin": 0, "S²": 0.0, "highest_filled_level_eV": -4.1, "dipole_D": -0.03, "next_configuration_eV": 0.45, "starts_tried": 14}, {"distance_Å": 1.4, "screening": 0.00173, "electrons": "36 σ, 36 π, 12 δ, 4 φ", "spin": 0, "S²": 0.0, "highest_filled_level_eV": -3.96, "dipole_D": 0.55, "next_configuration_eV": 0.79, "starts_tried": 12}, {"distance_Å": 1.5, "screening": 0.00108, "electrons": "36 σ, 36 π, 12 δ, 4 φ", "spin": 0, "S²": 0.0, "highest_filled_level_eV": -3.89, "dipole_D": 0.77, "starts_tried": 12}, {"distance_Å": 1.6, "screening": 0.000585, "electrons": "36 σ, 36 π, 12 δ, 4 φ", "spin": 0, "S²": 0.0, "highest_filled_level_eV": -3.9, "dipole_D": 0.79, "starts_tried": 12}, {"distance_Å": 1.8, "screening": -9.58e-05, "electrons": "36 σ, 36 π, 12 δ, 4 φ", "spin": 0, "S²": 0.0, "highest_filled_level_eV": -4.04, "dipole_D": 0.74, "starts_tried": 12}, {"distance_Å": 2.0, "screening": -0.000482, "electrons": "36 σ, 36 π, 12 δ, 4 φ", "spin": 0, "S²": 0.0, "highest_filled_level_eV": -4.24, "dipole_D": 1.01, "starts_tried": 12}]}, "convergence_with_the_basis": [{"distance_Å": 0.4, "r²SCAN_eV": {"double_zeta": 3305.2, "triple_zeta": 3268.8, "quadruple_zeta": 3264.2}, "triple_over_quadruple_in_%": 0.1}, {"distance_Å": 0.8, "r²SCAN_eV": {"double_zeta": 328.9, "triple_zeta": 323.0, "quadruple_zeta": 322.0}, "triple_over_quadruple_in_%": 0.3}, {"distance_Å": 1.3, "r²SCAN_eV": {"double_zeta": 34.95, "triple_zeta": 34.64, "quadruple_zeta": 34.45}, "triple_over_quadruple_in_%": 0.5}, {"distance_Å": 1.6, "r²SCAN_eV": {"double_zeta": 6.419, "triple_zeta": 6.351, "quadruple_zeta": 6.316}, "triple_over_quadruple_in_%": 0.6}], "against_VASP": {"about": "How close VASP's PAW files can come. These are other runs than those above: r²SCAN without spin and with Fermi smearing of 0.3 eV, for the pair and its atoms, so that both codes treat spin and occupations alike. The values are free energies. VASP had its PBE-made files, a cubic box of 11 Å and the stated cutoff. Its error is against PySCF with all electrons, and includes those of its frozen cores, its overlapping spheres, its cutoff and its box, and that of PySCF's basis. The box's reached 3.5% in tests with Cs, at 3 eV. VASP's error is given as a percentage only where the all-electron repulsion is over 3 eV. A null is a run that didn't converge or finish, as VASP's may not where its spheres overlap far.", "values": [{"distance_Å": 0.9, "all_electrons_eV": 201.5, "VASP_eV": {"Cl and Lu_3 at 400 eV": 120.6, "Cl and Lu at 400 eV": 157.7, "Cl_h and Lu at 900 eV": 146.5}, "error_in_%": {"Cl and Lu_3 at 400 eV": -40.1, "Cl and Lu at 400 eV": -21.7, "Cl_h and Lu at 900 eV": -27.3}}, {"distance_Å": 1.0, "all_electrons_eV": 127.0, "VASP_eV": {"Cl and Lu_3 at 400 eV": 85.44, "Cl and Lu at 400 eV": 96.74, "Cl_h and Lu at 900 eV": 97.33}, "error_in_%": {"Cl and Lu_3 at 400 eV": -32.7, "Cl and Lu at 400 eV": -23.8, "Cl_h and Lu at 900 eV": -23.4}}, {"distance_Å": 1.1, "all_electrons_eV": 82.12, "VASP_eV": {"Cl and Lu_3 at 400 eV": 62.56, "Cl and Lu at 400 eV": 63.36, "Cl_h and Lu at 900 eV": 68.76}, "error_in_%": {"Cl and Lu_3 at 400 eV": -23.8, "Cl and Lu at 400 eV": -22.8, "Cl_h and Lu at 900 eV": -16.3}}, {"distance_Å": 1.2, "all_electrons_eV": 54.03, "VASP_eV": {"Cl and Lu_3 at 400 eV": 46.2, "Cl and Lu at 400 eV": 43.48, "Cl_h and Lu at 900 eV": 49.25}, "error_in_%": {"Cl and Lu_3 at 400 eV": -14.5, "Cl and Lu at 400 eV": -19.5, "Cl_h and Lu at 900 eV": -8.8}}, {"distance_Å": 1.3, "all_electrons_eV": 34.95, "VASP_eV": {"Cl and Lu_3 at 400 eV": 32.85, "Cl and Lu at 400 eV": 30.13, "Cl_h and Lu at 900 eV": 34.32}, "error_in_%": {"Cl and Lu_3 at 400 eV": -6.0, "Cl and Lu at 400 eV": -13.8, "Cl_h and Lu at 900 eV": -1.8}}, {"distance_Å": 1.4, "all_electrons_eV": 21.89, "VASP_eV": {"Cl and Lu_3 at 400 eV": 22.16, "Cl and Lu at 400 eV": 20.29, "Cl_h and Lu at 900 eV": 22.63}, "error_in_%": {"Cl and Lu_3 at 400 eV": 1.2, "Cl and Lu at 400 eV": -7.3, "Cl_h and Lu at 900 eV": 3.4}}, {"distance_Å": 1.5, "all_electrons_eV": 12.95, "VASP_eV": {"Cl and Lu_3 at 400 eV": 13.87, "Cl and Lu at 400 eV": 12.73, "Cl_h and Lu at 900 eV": 13.77}, "error_in_%": {"Cl and Lu_3 at 400 eV": 7.2, "Cl and Lu at 400 eV": -1.7, "Cl_h and Lu at 900 eV": 6.4}}, {"distance_Å": 1.6, "all_electrons_eV": 6.735, "VASP_eV": {"Cl and Lu_3 at 400 eV": 7.544, "Cl and Lu at 400 eV": 6.951, "Cl_h and Lu at 900 eV": 7.307}, "error_in_%": {"Cl and Lu_3 at 400 eV": 12.0, "Cl and Lu at 400 eV": 3.2, "Cl_h and Lu at 900 eV": 8.5}}, {"distance_Å": 1.8, "all_electrons_eV": -0.538, "VASP_eV": {"Cl and Lu_3 at 400 eV": -0.411, "Cl and Lu at 400 eV": -0.356, "Cl_h and Lu at 900 eV": -0.318}}, {"distance_Å": 2.0, "all_electrons_eV": -3.803, "VASP_eV": {"Cl and Lu_3 at 400 eV": -3.93, "Cl and Lu at 400 eV": -3.711, "Cl_h and Lu at 900 eV": -3.7}}, {"distance_Å": 2.2, "all_electrons_eV": -5.011, "VASP_eV": {"Cl and Lu_3 at 400 eV": -5.122, "Cl and Lu at 400 eV": -4.961, "Cl_h and Lu at 900 eV": -4.959}}]}, "notes_on_the_results": {"doubts": ["At 1, 1.1 Å a coupled-cluster amplitude is over 0.25, so one determinant describes the pair poorly, and MP2 and CCSD(T) are less sure there."]}, "run_times": ["a free atom's levels in PySCF, in r²SCAN and then Hartree–Fock, to choose its frozen core, 2 runs (1 atoms): 2 to 18 s each on 16 vCPUs (AMD EPYC).", "all-electron runs of a free atom in PySCF: a search of its configurations in r²SCAN, and then LDA, PBE0, ωB97M-V, Hartree–Fock, MP2 and CCSD(T), 2 runs (1 atoms): 6 to 193 s each on 16 vCPUs (AMD EPYC).", "all-electron runs of the pair at each distance in PySCF: a search of its configurations in r²SCAN, and then LDA, PBE0, ωB97M-V, Hartree–Fock, MP2 and CCSD(T) (2 atoms): 4,024 s on 32 vCPUs (AMD EPYC).", "a search of the pair's configurations, in all-electron Hartree–Fock in PySCF (2 atoms): 3,014 s on 16 vCPUs (AMD EPYC).", "all-electron runs of a free atom in PySCF, from each high-spin filling of its s and d orbitals: r²SCAN, LDA, PBE0, ωB97M-V, Hartree–Fock, MP2 and CCSD(T) (1 atoms): 280 s on 16 vCPUs (AMD EPYC).", "all-electron r²SCAN single points without spin in PySCF, of the pair and its atoms (2 atoms): 210 s on 16 vCPUs (Intel Xeon)."]}